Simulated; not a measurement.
{"step": "Si–Si + H₂ → Si–H + H–Si", "site": "a vacancy of O", "place": "6.0 Å into the amorphous SiO₂ from interface 1, monoclinic HfO₂(001) under amorphous SiO₂", "stack": "monoclinic HfO₂(001) on amorphous SiO₂", "series": ["the reactions of one O vacancy (at O257, a vacancy of O) in a stack of monoclinic HfO₂(001) on amorphous SiO₂, by the reagent", "the step Si–Si + H₂ → Si–H + H–Si, at the O vacancy of amorphous SiO₂ in a stack of monoclinic HfO₂(001) on amorphous SiO₂, by its depth at interface 1, monoclinic HfO₂(001) under amorphous SiO₂"], "model": "The clean cell has 267 atoms and is 11.5 × 11.6 Å in the plane. It repeats 13 Å of monoclinic HfO₂ and 14 Å of amorphous SiO₂, with no vacuum. The periodic stack has 13 Å of monoclinic HfO₂(001), at its own lattice, and 14 Å of amorphous SiO₂, with two abrupt interfaces and no hydrogen. The glass was melted and quenched between the crystal's faces, with springs to keep the crystal whole, on the learned potential NEP89, and then annealed on the learned potential PET-MAD, while a restraint kept the layers from polarising along the normal. This one was chosen from 8 that r²SCAN relaxed, by their energies, gaps, built-in fields and odd coordinations. r²SCAN aged it by keeping whichever of 377 local disturbances lowered it, and relaxed its atoms and its period. It is one model of many possible local structures.", "method": "Plane-wave PAW DFT in our DFT code, with waves that fade out about a cutoff of 510 eV and end at 561, the one k-point (¼, ¼, ¼) and 0.01 eV of Gaussian smearing. A model of springs sketched routes for this step, with its possible partners and the sides from which they meet. A learned potential followed those, and proposed 2 routes. The meta-GGA r²SCAN took a single point at each one's top, and relaxed the ends of each, with all atoms free in a fixed lattice. It ran a climbing-image nudged elastic band of five inner images on 2 of them, and the one with about the lowest top is given, with a preference for the named bonds and for low ends. The screened hybrid HSE06 then relaxed that route's ends and band again. The values in the double range-separated hybrid HISS are single points on HSE06's structures. The values in r²SCAN+rVV10 and the GGA RPBE are single points on r²SCAN's structures. The periodic images of each stage's fitted dipole are removed by this study's own model of layered dielectrics. Every functional's start, top and end were solved with a search for lower electronic states. This is one step at one site of one model, and another mechanism can be lower. The energies have no vibrations, tunnelling or temperature.", "known_errors": "Against 10 measured activation energies of H₂'s reaction with dangling bonds and of the H's loss, with zero-point terms, HSE06 was 0.35 eV off on average (16% of their size). That missed our marks, but beat predicting no change between like cases. The others' mean misses were: HISS 0.36 eV (17%), r²SCAN 0.39 eV (18%). At the Si and Ge of a channel, its barriers counted from H₂ in the gas were on average 0.33 eV too low (21%), and its energies to free an H atom 0.48 eV too high (18%). Some of the measured barriers count from H₂ dissolved in the oxide, which could move that first error by 0.1 eV (6%) either way. Those are all in Si, SiGe, SiC or SiO₂, and no other material's, passivant's or step's energy was checked. In 162 cases drawn at random, a wider search from another seed found a top over 0.1 eV lower in r²SCAN for 11, by up to 1.05 eV (65% of its barrier). In 124 cases, VASP's r²SCAN barrier on the same structures differed by 0.01 eV on average (0.9%). A site alone was relaxed once from the clean stack's structure, with no search for lower forms. ", "notes": ["In HSE06 and r²SCAN the program warned that an end may lie above its minimum, which would make the barrier from it too low.", "In HSE06 the path dips at least 0.09 eV under its start on that side of the top, so the barrier from that dip is higher.", "In r²SCAN the path dips at least 0.08 eV under its start on that side of the top, so the barrier from that dip is higher.", "In r²SCAN another route's start, with the reactants placed otherwise, lies 0.10 eV under this one's, so the barrier from there is that much higher."], "conventions": "The reaction energy is the end's less the start's. Each is this route's own local minimum, with the reactants or the products side by side, and their lowest form can lie well under it. Atoms keep their numbers in the clean stack, but for added ones and the site's own H, which follow those, and z runs across the layers. Each near atom is given in one periodic image, so a bond may cross the cell's edge. An IAO charge is an atom's charge in our DFT code's intrinsic atomic orbitals.", "bonds_in_HSE06": {"broken": ["Si165–Si176", "H268–H269"], "formed": ["Si165–H269", "Si176–H268"]}, "barrier_eV": {"HSE06": 2.49, "HISS": 2.65, "r²SCAN": 2.41, "r²SCAN+rVV10": 2.4, "RPBE": 2.42}, "reverse_barrier_eV": {"HSE06": 2.5, "HISS": 2.73, "r²SCAN": 2.51, "r²SCAN+rVV10": 2.51, "RPBE": 2.39}, "reaction_energy_eV": {"HSE06": -0.02, "HISS": -0.09, "r²SCAN": -0.1, "r²SCAN+rVV10": -0.11, "RPBE": 0.03}, "eV over the neutral site alone and H₂ in the gas": {"start": {"HSE06": 0.16, "HISS": 0.11, "r²SCAN": 0.11, "r²SCAN+rVV10": 0.02, "RPBE": 0.38}, "top": {"HSE06": 2.64, "HISS": 2.76, "r²SCAN": 2.52, "r²SCAN+rVV10": 2.42, "RPBE": 2.8}, "end": {"HSE06": 0.14, "HISS": 0.03, "r²SCAN": 0.01, "r²SCAN+rVV10": -0.09, "RPBE": 0.41}}, "agreement_of_the_functionals": {"spread_of_the_barrier": "0.25 eV, or 10% of HSE06's barrier", "all_give_the_reaction_energy_one_sign": false}, "paths": {"HSE06": {"distance_along_it_angstrom": [0.0, 2.47, 4.3, 5.96, 8.09, 9.91, 12.37], "uncorrected_energy_eV": [0.0, 0.0, -0.09, -0.06, 0.19, 2.49, -0.02], "lengths_angstrom": {"Si165–Si176": [2.32, 2.32, 2.32, 2.33, 2.34, 2.63, 3.23], "Si165–H269": [5.96, 5.27, 4.67, 3.81, 2.71, 1.7, 1.46], "Si176–H268": [5.67, 6.09, 5.25, 4.05, 2.88, 1.83, 1.45], "H268–H269": [0.74, 0.74, 0.74, 0.74, 0.74, 1.11, 2.14]}}, "r²SCAN": {"distance_along_it_angstrom": [0.0, 0.61, 3.6, 5.29, 7.58, 9.73, 12.39], "uncorrected_energy_eV": [0.0, 0.02, -0.08, -0.08, 0.09, 2.41, -0.1], "lengths_angstrom": {"Si165–Si176": [2.33, 2.32, 2.33, 2.33, 2.34, 2.63, 3.25], "Si165–H269": [5.96, 5.84, 4.89, 4.4, 2.77, 1.71, 1.46], "Si176–H268": [5.67, 5.68, 5.61, 4.32, 3.17, 1.83, 1.46], "H268–H269": [0.74, 0.74, 0.74, 0.74, 0.74, 1.11, 2.19]}}}, "hydrogen's_vibrations_in_r²SCAN": {"moving_atoms_with_all_others_held": ["H268", "H269"], "harmonic_modes_per_cm": {"start": [193, 214, 257, 322, 446, 4456], "top": ["1215i", 686, 1063, 1157, 1577, 2041], "end": [795, 831, 870, 1053, 2307, 2327], "H₂ in the gas": [4437]}, "zero_point_energy_to_add_eV": {"barrier": {"H": 0.039, "D": 0.028}, "top_over_H₂_in_the_gas": {"H": 0.13, "D": 0.09}, "reverse_barrier": {"H": -0.103, "D": -0.073}, "reaction_energy": {"H": 0.142, "D": 0.101}}}, "rates": {"about": "Estimates as (kT/h) exp(−barrier/kT), with any zero-point term above, and with no entropy or tunnelling. They are for atoms that already lie as at that end, so the supply of a reactant isn't in them. A barrier under 0.15 eV has none, nor has a path with no top between its ends, or an end that is held or that lies over a dip. The isotope ratio is from the harmonic partition functions of the modes above. An error of 0.1 eV is a factor of 18 at 125 °C, and of 6 at 400 °C.", "forward at 125 °C": {"log10_per_second": {"HSE06": -19.1, "HISS": -21.1, "r²SCAN": -18.1, "r²SCAN+rVV10": -18.0, "RPBE": -18.2}, "spread_in_decades": 3.1, "rate_over_that_with_D_for_every_moving_H": 1.7}, "forward at 400 °C": {"log10_per_second": {"HSE06": -5.8, "HISS": -7.0, "r²SCAN": -5.2, "r²SCAN+rVV10": -5.1, "RPBE": -5.3}, "spread_in_decades": 1.9, "rate_over_that_with_D_for_every_moving_H": 1.9}, "reverse at 125 °C": {"log10_per_second": {"HSE06": -17.4, "HISS": -20.3, "r²SCAN": -17.5, "r²SCAN+rVV10": -17.5, "RPBE": -16.0}, "spread_in_decades": 4.3, "rate_over_that_with_D_for_every_moving_H": 2.6}, "reverse at 400 °C": {"log10_per_second": {"HSE06": -4.8, "HISS": -6.5, "r²SCAN": -4.9, "r²SCAN+rVV10": -4.9, "RPBE": -4.0}, "spread_in_decades": 2.5, "rate_over_that_with_D_for_every_moving_H": 1.9}}, "electrons_in_HSE06": {"gap of monoclinic HfO₂, eV": 5.68, "start": {"iao_charges": {"H268": 0.0, "H269": 0.0, "Si176": 1.37, "Si165": 1.41}, "localised orbitals over the valence edge of monoclinic HfO₂": [{"eV": 0.59, "spin": "both", "filling": 1.0, "largest_shares": {"Si176": 0.24, "Si165": 0.23, "O221": 0.1, "O201": 0.09}}]}, "top": {"iao_charges": {"H268": 0.03, "H269": -0.19, "Si176": 1.4, "Si165": 1.52}, "localised orbitals over the valence edge of monoclinic HfO₂": [{"eV": 2.12, "spin": "both", "filling": 1.0, "largest_shares": {"H269": 0.31, "Si176": 0.17, "H268": 0.15, "O221": 0.07}}]}, "end": {"iao_charges": {"H268": -0.19, "H269": -0.19, "Si176": 1.58, "Si165": 1.56}, "localised orbitals over the valence edge of monoclinic HfO₂": [{"eV": -0.17, "spin": "both", "filling": 1.0, "largest_shares": {"H269": 0.21, "H268": 0.19, "O246": 0.09, "O201": 0.08}}]}}, "ends_in_HSE06": {"start": [{"atom": "H268", "bonds_angstrom": {"H269": 0.741}}, {"atom": "H269", "bonds_angstrom": {"H268": 0.741}}, {"atom": "Si176", "bonds_angstrom": {"O210": 1.622, "O201": 1.637, "O222": 1.639, "Si165": 2.323}, "bond_angles_degrees": [94.8, 106.8, 106.9, 110.2, 113.4, 124.4]}, {"atom": "Si165", "bonds_angstrom": {"O246": 1.615, "O231": 1.629, "O221": 1.648, "Si176": 2.323}, "bond_angles_degrees": [93.0, 109.4, 109.4, 109.6, 111.8, 122.6]}], "end": [{"atom": "H268", "bonds_angstrom": {"Si176": 1.453}}, {"atom": "H269", "bonds_angstrom": {"Si165": 1.462}}, {"atom": "Si176", "bonds_angstrom": {"H268": 1.453, "O210": 1.592, "O201": 1.612, "O222": 1.642}, "bond_angles_degrees": [104.3, 109.2, 109.5, 110.8, 110.8, 112.0]}, {"atom": "Si165", "bonds_angstrom": {"H269": 1.462, "O246": 1.627, "O221": 1.628, "O231": 1.638}, "bond_angles_degrees": [102.8, 108.5, 110.3, 111.0, 111.1, 113.0]}]}, "near_atoms_in_HSE06_angstrom": {"start": {"H269": [-3.66, 1.2, 3.19], "H268": [-3.01, 0.89, 3.02], "Si165": [0.51, 1.46, -1.07], "O246": [-1.06, 1.23, -0.78], "O231": [1.04, 0.34, -2.13], "O192": [-0.39, -1.83, -1.84], "Si176": [2.07, 1.7, 0.64], "Si186": [0.78, -1.14, -2.69], "O198": [1.25, -0.57, 2.75], "Si175": [-2.58, 1.64, -0.41], "O221": [0.75, 2.99, -1.62], "O250": [-3.25, 0.49, 0.51], "O222": [1.31, 2.01, 2.06], "Si156": [1.05, 0.96, 3.26], "O210": [3.25, 0.64, 0.95], "O254": [-2.56, 3.03, 0.38], "O132": [-0.4, 1.07, 3.89], "O218": [2.15, -2.01, -2.77], "O201": [2.78, 3.02, -0.02], "Si167": [2.25, 3.61, -1.45], "Si185": [-4.65, -0.31, 0.4], "Si154": [4.3, 0.34, 2.15], "O199": [3.0, 3.1, -2.77], "O194": [-1.58, 2.7, -4.19], "Si188": [-0.64, 0.44, 5.37], "O262": [-2.11, -0.16, 5.24], "O150": [4.3, 1.58, 3.22], "O220": [-3.32, 3.81, 2.81], "O147": [-5.7, 0.19, 1.52], "O256": [5.36, 2.28, -2.27], "Si181": [-3.55, -0.35, 5.86], "O229": [-4.56, 0.84, 5.52]}, "top, those over 0.1 Å from the start": {"H269": [0.0, 0.0, 0.0], "H268": [0.89, 0.61, 0.26], "Si165": [0.35, 1.29, -1.04], "O246": [-1.26, 1.43, -1.15], "Si176": [2.27, 1.71, 0.7], "O198": [1.34, -0.49, 2.72], "Si175": [-2.69, 1.7, -0.47], "O221": [0.76, 2.86, -1.38], "O222": [1.51, 2.09, 2.11], "Si156": [1.15, 1.02, 3.27], "O210": [3.45, 0.67, 1.04], "O132": [-0.33, 1.14, 3.84], "O201": [2.95, 2.98, -0.07], "Si154": [4.44, 0.31, 2.27], "O199": [2.85, 3.15, -2.84], "O262": [-2.14, -0.02, 5.13], "O150": [4.41, 1.54, 3.36], "O147": [-5.56, 0.17, 1.64], "O256": [5.11, 2.16, -2.27]}, "end, those over 0.1 Å from the start": {"H269": [-0.11, 1.13, 0.16], "H268": [1.94, 0.61, -0.22], "Si165": [-0.1, 1.53, -1.25], "O246": [-1.69, 1.62, -1.61], "O231": [0.7, 0.44, -2.17], "Si176": [2.51, 1.62, 0.64], "Si186": [0.66, -1.09, -2.68], "O198": [1.39, -0.56, 2.66], "Si175": [-2.94, 1.77, -0.59], "O221": [0.61, 2.98, -1.44], "O250": [-3.19, 0.41, 0.26], "O222": [1.55, 1.96, 1.92], "Si156": [1.21, 0.98, 3.16], "O210": [3.86, 0.96, 1.17], "O132": [-0.25, 1.13, 3.78], "O218": [2.07, -1.92, -2.69], "O201": [2.86, 2.96, -0.19], "Si167": [2.12, 3.58, -1.49], "Si185": [-4.59, -0.4, 0.4], "Si154": [4.66, 0.32, 2.4], "O199": [2.69, 3.18, -2.94], "Si188": [-0.59, 0.52, 5.25], "O262": [-2.12, 0.06, 5.1], "O150": [4.66, 1.44, 3.58], "O147": [-5.35, 0.07, 1.76], "O256": [4.71, 1.8, -2.31]}}, "other_routes_in_r²SCAN": ["Its top lies 0.13 eV over the given one's."], "run_times": ["r²SCAN relaxation in our DFT code (267 atoms): 128 s on 16 vCPUs (AMD EPYC).", "r²SCAN single point with a search for lower states in our DFT code, 5 runs (266 to 268 atoms): 174 to 680 s each on 32 vCPUs (AMD EPYC, AMD EPYC 9755, Intel Xeon).", "sketches of the reaction's routes from a model of springs, 2 runs: 3 to 5 s each on 2 vCPUs (AMD EPYC).", "searches for saddles and their ends with a learned potential, and not DFT, 2 runs (268 atoms): 30 to 56 s each on one shared H100.", "r²SCAN single point in our DFT code, 5 runs (268 atoms): 80 to 324 s each on 16 vCPUs (AMD EPYC, Intel Xeon, Intel Xeon 6975P-C).", "r²SCAN relaxation of a reaction's end in our DFT code, 9 runs (266 to 268 atoms): 246 to 733 s each on 16 vCPUs (AMD EPYC 9755, Intel Xeon, Intel Xeon 6975P-C, Intel Xeon Platinum 8375C).", "r²SCAN elastic band in our DFT code, 3 runs (268 atoms): 1,144 to 1,680 s each on 32 vCPUs (AMD EPYC, Intel Xeon).", "HSE06 relaxation in our DFT code (267 atoms): 445 s on 32 vCPUs (AMD EPYC).", "HSE06 single point with a search for lower states in our DFT code (267 atoms): 61 s on one H200.", "HSE06 relaxation of a reaction's end in our DFT code, 2 runs (268 atoms): 544 to 560 s each on 32 vCPUs (AMD EPYC, AMD EPYC 9755).", "HSE06 elastic band in our DFT code (268 atoms): 4,772 s on 60 vCPUs (AMD EPYC).", "HSE06 single point with a search for lower states in our DFT code, 4 runs (266 to 268 atoms): 63 to 64 s each on one H100.", "HSE06 relaxation of a reaction's end in our DFT code (266 atoms): 21 s on one H100.", "HISS single point with a search for lower states in our DFT code, 4 runs (266 to 268 atoms): 81 to 84 s each on one H100.", "HISS single point with a search for lower states in our DFT code (267 atoms): 89 s on one H200.", "RPBE single point with a search for lower states in our DFT code, 5 runs (266 to 268 atoms): 93 to 225 s each on 32 vCPUs (AMD EPYC, AMD EPYC 9755, Intel Xeon).", "r²SCAN+rVV10 single point with a search for lower states in our DFT code, 5 runs (266 to 268 atoms): 140 to 408 s each on 32 vCPUs (AMD EPYC, Intel Xeon).", "r²SCAN displacements of hydrogen in our DFT code, 3 runs (268 atoms): 722 to 819 s each on 16 vCPUs (AMD EPYC, AMD EPYC 9R45, Intel Xeon 6975P-C).", "search of the reaction's routes with the learned potential PET-MAD (268 atoms): 746 s on 16 vCPUs (AMD EPYC)."]}